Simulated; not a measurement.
{"formula": "TiVO3", "space_group": "R-3", "property": "surface energy and band edges", "of": {"face": "(1 0 -1 1)", "termination": "O, with V at 0.39 Å beneath it as cut"}, "method": {"name": "r²SCAN+U (U = 1.4 eV on Ti and 1 eV on V) on a slab, with HSE06 for the band edges that are marked so", "program": "dft", "known_error": "Magnets with a gap are untested, and on ten faces of other crystals ionisation energies were on average 0.8 eV too low in r²SCAN and 0.4 eV off in HSE06, and up to 1.7 and 1.1 too low. No slab in those tests had a U."}, "notes": ["The slab was started in the crystal's magnetic order, and no other was tried at the face.", "The moments are sizes, for each element's outermost atoms, however deep those lie. Each is within a sphere whose radius is about 0.4 of its atom's shortest bond, so a change in that bond at the face changes the value by that alone.", "The cut breaks 16.0 V–O (2.11 Å) and 8.0 Ti–O (2.10 Å) bonds per nm², for the two new faces together.", "With a U, the d or f electrons at a face may have several states, and no other was sought.", "The slab is bare and stoichiometric. A learned potential (PET-OMat) chose its cut and starting positions, from which r²SCAN+U relaxed it, with its middle held. A reconstruction may have been missed.", "The remaining notes are on the crystal's structure and ground state.", "In our tests on oxides, the gap in r²SCAN with a U missed measured ones by 0.5 eV on average, and was about as often too wide as too narrow.", "r²SCAN+U can choose the wrong magnetic order, or give one to a crystal that really has none."], "structure": {"cell": {"a": 5.081, "c": 14.081}, "sites": [["Ti", "6c", 0, 0, 0.1466], ["V", "6c", 0, 0, 0.3465], ["O", "18f", 0.0177, 0.3162, 0.7542]], "relaxed_in": "r²SCAN+U (U = 1.4 eV on Ti and 1 eV on V)", "starting_structure": "a calculated one from the Materials Project", "slab": {"atoms": 100, "thickness_A": 21.0, "surface_cell": {"a": 5.08, "b": 9.84, "gamma": 90.0}}}, "values": {"surface_energy_J_per_m2": 1.69, "ionisation_energy_eV": 3.89, "electron_affinity_eV": 2.85, "ionisation_energy_hse06_eV": 4.18, "electron_affinity_hse06_eV": 2.53, "gap_at_face_eV": 1.04, "tensile_surface_stress_averaged_over_directions_N_per_m": -0.6, "outer_atoms_move_out_from_slab_middle_A": {"O": -0.01}, "moment_within_spheres_of_topmost_atoms_μB": {"V": 1.98}, "their_moment_within_spheres_in_the_crystal_μB": {"V": 2.06}}, "ground_state": {"method": "r²SCAN+U", "program": "dft", "energy_above_hull_meV_per_atom": 0, "magnetic_order": "antiferromagnetic"}, "run_times": {"this_property": ["The learned potential PET-OMat, first guess at the structure, which DFT may not use (20 atoms): 8 s on 4 vCPUs (AMD EPYC).", "The learned potential PET-OMat, screening and relaxations of candidate slabs, 4 runs: from 49 s (at most 96 atoms, 1 face) to 6.1 min (at most 200 atoms, 8 faces) on 16 vCPUs (AMD EPYC), summing to 10 min.", "r²SCAN+U relaxation in a fixed cell, 6 runs (spin-polarised, cell with vacuum): from 20 s (40 atoms, 16 k-points, 5 steps) to 2.2 min (100 atoms, 8 k-points, 5 steps) on 16 vCPUs (AMD EPYC), summing to 7.1 min.", "r²SCAN+U single point, 8 runs (spin-polarised, cell with vacuum): from 15 s (40 atoms, 16 k-points) to 2.5 min (100 atoms, 12 k-points) on 16 vCPUs, summing to 6.8 min.", "r²SCAN+U single point, 4 runs (spin-polarised): from 13 s (20 atoms, 48 k-points) to 26 s (40 atoms, 9 k-points, cell with vacuum) on 4 vCPUs (AMD EPYC), summing to 70 s.", "r²SCAN+U single point with band energies, 3 runs (spin-polarised, cell with vacuum): from 2.0 min (60 atoms, 16 k-points, bands at 14 k-points) to 4.2 min (100 atoms, 12 k-points, bands at 22 k-points) on 16 vCPUs, summing to 9.0 min.", "r²SCAN+U single point with band energies (20 atoms, 32 k-points, bands at 1 k-point, spin-polarised): 6 s on 4 vCPUs (AMD EPYC).", "HSE06 single point with band energies (20 atoms, 32 k-points, bands at 4 k-points, spin-polarised): 34 s on 16 vCPUs (AMD EPYC).", "HSE06 single point, 3 runs (spin-polarised, cell with vacuum): from 19 min (40 atoms, 9 k-points) to 51 min (60 atoms, 6 k-points) on 16 vCPUs (AMD EPYC), summing to 1.9 h.", "Together these used 40 vCPU-hours.", "These runs were for 3 cuts of its faces together."]}}